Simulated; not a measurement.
{"formula": "Y3Ge2S", "space_group": "Immm", "property": "orbital make-up of the electronic states", "method": {"name": "r²SCAN, with Löwdin's projections of the states", "program": "our DFT code", "known_error": "In our tests on 61 crystals, our DFT code and VASP agreed within 0.05 eV on a centre and 1 point on a share nine times in ten, but another choice of orbitals often changes a share by 10 to 60% of itself, and typically moves a centre by 0.1 eV, or by 0.3 for an early metal's d and 0.7 for a metal's p."}, "notes": ["Our DFT code projects the states on free atoms' orbitals, made orthogonal by Löwdin's method, and our own script averages over energy, so counts and shares are approximate.", "A shell's centre is the mean energy of the middle 80% of its filled states, over all its element's atoms, and its marks are the means around their 10% and 90% points. Its count includes its share of the bonds, so a formally empty shell has one too.", "Energies are from the Fermi level, and states are counted down to −17 eV. A shell may have gaps between its marks, so its centre is a mean and needn't be a level. Weight in a distant band can pull a mark far out, and the centre too.", "Densities of states are of both spins, and are converged to about 5%, except beside narrow peaks and in dips. Those at the Fermi level are averaged over about 0.1 eV, so beside a steep edge they take in its tail.", "The rest of the states lies in shells that aren't named, such as most elements' outer s, or in no orbital, as between the atoms. Most metals' empty p shells aren't projected on, so their neighbours' counts and shares take in part of that weight.", "The d shell of Y is wide enough to take in part of the neighbours' states, so its weight in the filled states and at the Fermi level can be too high."], "values": {"filled_shells": {"Y 4d": {"electrons_per_atom": 2.0, "centre_eV": -2.23, "lower_mark_eV": null, "upper_mark_eV": -0.4}, "Ge 4s": {"electrons_per_atom": 1.4, "centre_eV": -7.68, "lower_mark_eV": -8.3, "upper_mark_eV": -6.6}, "Ge 4p": {"electrons_per_atom": 3.1, "centre_eV": -1.26, "lower_mark_eV": -2.6, "upper_mark_eV": -0.3}, "S 3p": {"electrons_per_atom": 4.7, "centre_eV": -4.09, "lower_mark_eV": -4.6, "upper_mark_eV": -3.0}}, "states_at_the_fermi_level_per_eV_per_atom": 0.41, "mean_states_per_eV_per_atom_in_ranges_from_the_fermi_level": {"−1.5 to 0 eV": 0.79, "−0.3 to 0 eV": 0.59, "0 to 0.3 eV": 0.32, "0 to 1.5 eV": 0.22}, "shares_at_the_fermi_level_percent": {"Ge 4p": 52, "Y 4d": 42, "S 3p": 3, "the rest": 3}, "states_at_the_fermi_level_per_eV_per_atom_of_its_element": {"Y 4d": 0.34, "Ge 4s": 0.006, "Ge 4p": 0.64, "S 3p": 0.076}}, "structure": {"cell": {"a": 3.997, "b": 5.779, "c": 12.481}, "sites": [["Y", "2a", 0, 0, 0], ["Y", "4i", 0, 0, 0.3375], ["Ge", "4j", 0.5, 0, 0.1656], ["S", "2d", 0.5, 0, 0.5]], "relaxed_in": "r²SCAN", "starting_structure": "a calculated one from the Alexandria database"}, "ground_state": {"method": "r²SCAN", "program": "our DFT code", "energy_above_hull_meV_per_atom": 63, "magnetic_order": "none"}, "notes_on_the_results": {"notes": ["Part of Y 4d lies far down, among the s bands, which pull its lower mark down to −7.5 eV, so that isn't given as a value.", "Within 1.5 eV of the Fermi level the density of states, per eV and atom and averaged over about 0.1 eV, is highest (0.95) at −0.55 eV. It stays above half of that from −2.38 to −0.08 eV, which reaches beyond those 1.5 eV. Within 1.5 eV of the Fermi level it is lowest (0.15) at +0.60 eV."]}, "run_times": {"this_property": ["Our DFT code, r²SCAN single point with density of states (6 atoms, 9×9×9 k-mesh, 17×17×17 k-mesh for the density of states): 26 s on 16 vCPUs (AMD EPYC)."]}}